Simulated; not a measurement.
{"formula": "Na2PtH4", "space_group": "I4/mmm", "property": "Bader charges", "method": {"name": "r²SCAN, with Bader's analysis of the density", "program": "our DFT code", "known_error": "In our tests on over 100 crystals, our DFT code's and VASP's mean charges of an element differed by 0.01 e in the median, and by about 0.3 e at most, in perchlorates, where our DFT code's match a calculation with all the electrons."}, "notes": ["A Bader charge is not an oxidation state: in a salt it's usually smaller, and in an alloy it also counts how the atoms share the space.", "Our own script averages the atoms' charges, and gives any maximum of the density on a bond between two like atoms of a non-metal or metalloid to those atoms.", "The values leave out spin–orbit coupling.", "The remaining notes are on the crystal's structure and ground state.", "The gap in r²SCAN is typically 20 to 30% too narrow, by our tests.", "With spin–orbit coupling a gap in r²SCAN is usually too narrow, so it needn't be nearer the real one than the gap without."], "values": {"mean_charges_e": {"Na": 0.86, "Pt": -0.31, "H": -0.35}, "mean_basin_volumes_Å3": {"Na": 9.3, "Pt": 30.1, "H": 10.3}}, "structure": {"cell": {"a": 5.209, "c": 6.627}, "sites": [["Na", "4d", 0, 0.5, 0.25], ["Pt", "2a", 0, 0, 0], ["H", "8h", 0.2231, 0.2231, 0]], "relaxed_in": "r²SCAN", "starting_structure": "a measured one, of the deuterated compound, from the Crystallography Open Database"}, "ground_state": {"method": "r²SCAN", "program": "our DFT code", "energy_above_hull_meV_per_atom": 0, "magnetic_order": "none"}, "run_times": {"this_property": ["Our DFT code, r²SCAN single point with Bader charges (7 atoms, 432 k-points): 5 s on 4 vCPUs (AMD EPYC)."]}}